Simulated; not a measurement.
{"film": "amorphous Si₄O₅N₂", "guest": "Cu", "method": "Plane-wave PAW DFT in our DFT code, at Γ, in fixed periodic cells with one added atom of the guest. Many starts were proposed by a learned potential, and r²SCAN found every structure here, with a cutoff of 330 eV, coarse grids and a held total spin. Energies are single points at those structures, with a free spin and the program's search for lower electronic states, in r²SCAN, r²SCAN+rVV10 and PBEsol at 570 eV, and in HSE06 and DD-PBE0 at 510 eV. (The cutoffs are smooth, and the program's warnings quote their upper ends, 10% higher.) Another method may prefer another site, spin or path than r²SCAN's. DD-PBE0 is PBE0 with 1/ε∞ of exact exchange, here 0.39. A full shell with a wide gap was tested for a magnetic state only in r²SCAN. There is no spin–orbit coupling, and no thermal or zero-point term. A cell's highest filled and lowest empty Kohn–Sham levels are given where they lie at the guest, shifted for its images, which can put them outside the gap.", "cells": "The film is modelled by 6 periodic cells, with no surface, which were chosen from 32 for a low energy, a wide gap and few dangling bonds. First learned NEP potentials quenched them from the melt at a median rate of about 4 K/ps and a chosen density, with springs against gas molecules, and the learned PET-MAD-S 1.6 annealed those. r²SCAN, in an earlier build of our DFT code, then aged each by keeping whichever of over 100 local disturbances lowered it, and r²SCAN+rVV10 relaxed it to zero stress. This record uses 2 of them.", "check_against_measurements": "We found no measured energy of solution or charge level to check these against. Ten ions' bonds in silica, two silicate glasses and As₂Se₃ were a mean of 3.7% from those in X-ray absorption, and mostly too long, which missed our mark of 3%. The measured ions have compensating charges nearby, which these lack, and six are in a glass of another composition.", "known_errors": "Cells scatter by a median 0.14 eV, and in 10 trials another seed's first search moved the stablest energy by a mean of 0.15 eV (each about 6% of a typical one), and at worst by 0.65 eV. In cells four times as large, 9 energies at charge +1 moved by a mean of 0.02 eV (about 1%), 16 at +2 by 0.10 eV (2%), and 10 at higher charges by 0.25 eV (5%), and at worst by 0.53 eV. About a tenth of charged sites have a potential that is centred away from the guest, and can be further off. VASP's r²SCAN, at the same structures, differed from 21 energies of solution by a mean of 0.04 eV (1.5%). A search twice as hard found a site over 0.1 eV lower for 16 of 81 charges, and ended that much higher for 3. Real films have rarer and deeper sites, and other defects, than a few small cells do, and their density may differ.", "film_alone": {"atoms_in_a_cell": {"N": 20, "O": 50, "Si": 40}, "density_g_per_cm3": 2.5, "r²SCAN_permittivity_at_Γ_as_a_median_of_three_cells": {"static": 4.71, "optical": 2.55}, "gap_at_Γ_eV": {"r²SCAN": 4.7, "r²SCAN+rVV10": 4.6, "PBEsol": 4.09, "HSE06": 5.65, "DD-PBE0": 7.7}}, "definitions": "An energy of solution is that of moving one atom from its own crystal (fcc Cu, relaxed in each semilocal method on a dense mesh), or from the vacuum, to the lowest site found in a cell. Any electrons go to or from the middle of that method's gap. A real contact sets another Fermi level, and each eV higher adds the charge × 1 eV, so a negative energy needn't mean that the metal dissolves. A charge is the whole cell's, and needn't be the guest's oxidation state. Its images are corrected by Kumagai and Oba's scheme. Charges from −1 to +2 were tried. A learned potential relaxed over 100 starts in a cell, in its voids and its bonds, and at each charge r²SCAN relaxed the lowest few and some others. The guest replaces no atom, so a slow reaction with the film could end lower. A charge has values only if r²SCAN leaves no loose electron, hole or spin in the film in at least half of the cells, though the film's own bonds may take up or give a pair of electrons. A level under 0 or over the gap lies in a band. Two of the film's atoms count as bonded up to 0.33 Å over their covalent radii's sum, unless both are Si, Ge, B or P and they share two or more N, O or C neighbours. A bond is listed as broken or made only if their distance also changes by over 0.5 Å, and a metal's contacts with metals, Si or Ge aren't listed.", "stablest_charge_at_mid-gap": {"r²SCAN": "+1", "r²SCAN+rVV10": "+1", "PBEsol": "+1", "HSE06": "+1", "DD-PBE0": "+1"}, "its_mean_energy_of_solution_eV": {"from_its_crystal": {"r²SCAN": 1.42, "r²SCAN+rVV10": 1.33, "PBEsol": 1.41}, "from_the_free_atom": {"r²SCAN": -2.48, "r²SCAN+rVV10": -2.81, "PBEsol": -2.67, "HSE06": -2.07, "DD-PBE0": -2.16}}, "references'_moments_μB": {"the_free_atom": 1.0}, "mean_charge_levels_over_the_valence_edge_eV": {"r²SCAN": {"+2/+1": -0.3, "+1/−1": 2.55}, "r²SCAN+rVV10": {"+2/+1": -0.28, "+1/−1": 2.55}, "PBEsol": {"+2/+1": -0.64, "+1/−1": 2.28}, "HSE06": {"+2/+1": 0.18, "+1/−1": 3.26}, "DD-PBE0": {"+2/+1": 1.46, "+1/−1": 4.46}}, "methods_agree_on": {"the_stablest_charge": true, "the_sign_from_its_crystal": true, "the_sign_from_the_free_atom": true}, "by_charge": {"−1": {"mean_from_its_crystal_eV": {"r²SCAN": 1.82, "r²SCAN+rVV10": 1.83, "PBEsol": 1.88}, "mean_from_the_free_atom_eV": {"r²SCAN": -2.08, "r²SCAN+rVV10": -2.31, "PBEsol": -2.2, "HSE06": -1.21, "DD-PBE0": -0.94}, "r²SCAN_lowest_sites": {"cell 1": {"from_its_crystal_eV": 2.43, "charge_correction_in_that_eV": 0.25, "film's_bonds_changed": {"broken": {"Si–N": 1}, "made": {"Si–Si": 1}}, "neighbours_Å": "N 1.83, N 1.95", "guest's_Bader_charge_e": 0.58, "cell's_moment_μB": 0, "highest_filled_level": {"over_the_film's_valence_edge_eV": 1.89, "share_on_the_guest": 0.42}, "atoms_within_3.6_Å_of_the_guest_xyz": "N -0.86 -0.46 1.55; N 0.13 -0.36 -1.91; Si -2.01 -1.46 0.86; Si -0.74 -1.92 -1.98; N -1.94 -2.05 -0.79; Si -0.59 1.05 -2.70; Si 1.63 -1.33 -2.18; O 2.81 -0.70 -1.28; N -1.09 2.54 -1.92; Si -1.07 -0.11 3.20; N 0.72 -2.81 -1.75"}, "cell 2": {"from_its_crystal_eV": 1.21, "charge_correction_in_that_eV": 0.37, "film's_bonds_changed": {"broken": {"Si–N": 1}}, "neighbours_Å": "N 1.83, Si 2.11", "guest's_Bader_charge_e": 0.06, "cell's_moment_μB": 0, "highest_filled_level": {"over_the_film's_valence_edge_eV": 1.69, "share_on_the_guest": 0.52}, "atoms_within_3.6_Å_of_the_guest_xyz": "N 1.06 1.42 -0.46; Si -1.51 -1.47 -0.19; Si 0.08 1.88 -1.73; Si 2.19 1.75 0.72; O 2.50 0.59 1.84; O -2.02 -2.11 1.26; O -0.95 2.76 1.29; N -1.21 1.15 -2.72; N -1.26 -2.44 -1.71; O 0.43 -3.12 0.92; N -3.12 -1.01 -0.86"}}}, "+1": {"mean_from_its_crystal_eV": {"r²SCAN": 1.42, "r²SCAN+rVV10": 1.33, "PBEsol": 1.41}, "mean_from_the_free_atom_eV": {"r²SCAN": -2.48, "r²SCAN+rVV10": -2.81, "PBEsol": -2.67, "HSE06": -2.07, "DD-PBE0": -2.16}, "r²SCAN_lowest_sites": {"cell 1": {"from_its_crystal_eV": 1.6, "charge_correction_in_that_eV": 0.34, "film's_bonds_changed": "none", "neighbours_Å": "N 1.89, N 1.95", "guest's_Bader_charge_e": 0.62, "cell's_moment_μB": 0, "highest_filled_level": {"over_the_film's_valence_edge_eV": -0.35, "share_on_the_guest": 0.68}, "atoms_within_3.6_Å_of_the_guest_xyz": "N -0.93 -0.33 1.61; N 0.32 -0.51 -1.85; Si -1.81 -1.67 0.84; Si -0.39 0.88 -2.71; N -1.74 -2.19 -0.80; Si -0.52 -2.08 -1.99; Si 1.85 -1.46 -2.07; N -0.85 2.36 -1.90; Si -0.43 -0.25 3.30; O 3.02 -0.85 -1.14; Si -2.56 0.11 2.29; O 0.30 1.17 3.29; N 0.93 -2.96 -1.71; O -2.36 2.67 0.23; O -3.25 -0.91 1.21"}, "cell 2": {"from_its_crystal_eV": 1.23, "charge_correction_in_that_eV": 0.29, "film's_bonds_changed": {"broken": {"Si–N": 2, "Si–O": 1}, "made": {"Si–N": 1, "Si–O": 2}}, "neighbours_Å": "N 1.88, N 1.96, O 2.47", "guest's_Bader_charge_e": 0.61, "cell's_moment_μB": 0, "highest_filled_level": {"over_the_film's_valence_edge_eV": -0.38, "share_on_the_guest": 0.57}, "atoms_within_3.6_Å_of_the_guest_xyz": "N -1.51 1.11 -0.16; N 1.77 -0.76 0.36; O 0.54 0.86 2.25; Si 1.96 0.79 1.42; Si -2.09 1.14 -1.73; Si 2.45 -1.39 -1.21; Si -2.60 1.43 1.10; N 0.58 2.96 -1.50; O -0.90 -1.65 -2.88; O 1.54 -1.80 -2.49; O -1.04 1.50 -2.91; O 1.67 1.02 -2.86; Si 2.37 -2.50 1.01; Si -0.60 1.13 3.36"}}}, "+2": {"mean_from_its_crystal_eV": {"r²SCAN": 4.06, "r²SCAN+rVV10": 3.91, "PBEsol": 4.09}, "mean_from_the_free_atom_eV": {"r²SCAN": 0.17, "r²SCAN+rVV10": -0.22, "PBEsol": 0.02, "HSE06": 0.57, "DD-PBE0": 0.24}, "r²SCAN_lowest_sites": {"cell 1": {"from_its_crystal_eV": 4.15, "charge_correction_in_that_eV": 1.26, "film's_bonds_changed": {"broken": {"Si–N": 1}, "made": {"Si–O": 1}}, "neighbours_Å": "N 1.87, O 2.05, N 2.19", "guest's_Bader_charge_e": 1.0, "cell's_moment_μB": 1.0, "guest's_Hirshfeld_moment_μB": 0.52, "lowest_empty_level": {"over_the_film's_valence_edge_eV": -0.62, "share_on_the_guest": 0.52}, "atoms_within_3.6_Å_of_the_guest_xyz": "N 0.05 -1.45 1.18; O -1.59 1.29 0.11; N -0.06 1.10 -1.90; Si -1.78 1.38 -1.57; N 1.05 -1.71 -2.15; Si -0.99 -2.72 0.64; Si 0.37 -0.35 -2.92; O 0.75 0.22 3.05; Si 0.19 -1.28 2.92; O -2.71 0.10 -1.93; O -2.47 -2.05 1.03; Si -2.93 1.30 1.08; N -1.01 -3.26 -0.98"}, "cell 2": {"from_its_crystal_eV": 3.98, "charge_correction_in_that_eV": 1.18, "film's_bonds_changed": {"broken": {"Si–N": 2, "Si–O": 1}, "made": {"Si–O": 2}}, "neighbours_Å": "N 1.84, N 1.86, N 2.08", "guest's_Bader_charge_e": 0.97, "cell's_moment_μB": 1.0, "guest's_Hirshfeld_moment_μB": 0.56, "lowest_empty_level": {"over_the_film's_valence_edge_eV": -0.39, "share_on_the_guest": 0.54}, "atoms_within_3.6_Å_of_the_guest_xyz": "N -1.79 0.37 0.15; N 1.50 -1.04 0.36; N 0.44 1.76 -1.01; Si 1.88 -0.12 1.76; O 0.46 0.03 2.59; Si -2.35 0.28 -1.42; Si 0.36 1.09 -2.62; O -1.21 0.59 -2.56; Si 1.75 2.38 0.01; O 1.55 -0.01 -2.55; Si 2.22 -2.12 -0.75; N 2.46 1.53 1.36; Si -2.80 0.55 1.50; Si -0.40 3.32 -0.86"}}}}, "charges_with_no_value": {"0": "In r²SCAN much of the spin lies in the film, away from the guest, in most or all of the cells."}, "run_times": ["the guest's starting places, by geometry alone, 2 runs: 14 s each on 4 vCPUs (AMD EPYC).", "relaxations with a learned potential, and not DFT, 16 runs (111 atoms): 3 to 28 s each on one shared H100.", "relaxations at each charge, in r²SCAN at the searches' cutoff, in our DFT code, 2 runs (111 atoms): 59 to 86 s each on one H200.", "single points in r²SCAN, then r²SCAN+rVV10, then PBEsol, with the search for lower states, in our DFT code, 10 runs (110 to 111 atoms): 59 to 234 s each on 8 vCPUs (AMD EPYC).", "single points in HSE06, then DD-PBE0, with the search for lower states, in our DFT code, 10 runs (110 to 111 atoms): 13 to 32 s each on one H200.", "relaxations at each charge, in r²SCAN at the searches' cutoff, in our DFT code (111 atoms): 445 s on 4 vCPUs (Intel Xeon).", "relaxations of the film with the guest taken out, in r²SCAN at the searches' cutoff, in our DFT code, 2 runs (110 atoms): 422 to 1,199 s each on 4 vCPUs (AMD EPYC, Intel Xeon).", "single points in r²SCAN, with the search for lower states, in our DFT code (110 atoms): 120 s on 8 vCPUs (AMD EPYC).", "the free atom in r²SCAN, in our DFT code (1 atoms): 21 s on 8 vCPUs (AMD EPYC).", "the free atom in r²SCAN+rVV10, in our DFT code (1 atoms): 31 s on 8 vCPUs (AMD EPYC).", "the free atom in PBEsol, in our DFT code (1 atoms): 10 s on 8 vCPUs (AMD EPYC).", "the free atom in HSE06, in our DFT code (1 atoms): 35 s on 8 vCPUs (AMD EPYC).", "the free atom in DD-PBE0, in our DFT code (1 atoms): 66 s on 8 vCPUs (AMD EPYC).", "the guest's own crystal, relaxed in r²SCAN, in our DFT code (1 atoms): 8 s on 8 vCPUs (AMD EPYC).", "the guest's own crystal, relaxed in r²SCAN+rVV10, in our DFT code (1 atoms): 10 s on 8 vCPUs (AMD EPYC).", "the guest's own crystal, relaxed in PBEsol, in our DFT code (1 atoms): 7 s on 8 vCPUs (AMD EPYC)."]}